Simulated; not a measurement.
{"fragment": "I", "formula": "I", "covered_by": "C6H6*, 3 in the cell, or 1.7 a nm²", "abbreviations": {"C6H6": "benzene, C6H6"}, "face": "C54-TiSi₂(111)", "about": "Part of a network of reactions for the thermal atomic layer deposition of TiSi2 on itself. The slab was cut from the crystal at rev-vdW-DF2's lattice (a = 4.805, b = 8.267, c = 8.541 Å), and is 6.9 Å thick, with its lowest 42% of atoms held and Si outermost. In rev-vdW-DF2 it had the lowest surface energy of 26 endings of 9 low-index faces that aren't polar, each in its smallest cell, at chemical potentials midway between those of the film's equilibria with its two neighbouring solids. In rev-vdW-DF2's tests of this slab with Cl, CO and an adatom, a finer k-mesh than the energies' moved an energy of adsorption by up to 0.01 eV (1.1%), a wider cell (where the site was the same) by 0.006 eV (0.5%), and more held layers by 0.04 eV (3.5%), where the percentages are of those energies' mean size. The film is taken to be this form of the crystal, though it may grow in another, or be amorphous.", "method": "Plane-wave PAW DFT in our DFT code. rev-vdW-DF2 made the structures and vibrations, from starts that learned potentials proposed, and r²SCAN+rVV10, optB88-vdW and RPBE are single points on those structures. optB88-vdW is close kin to rev-vdW-DF2, so their agreement shows little. RPBE has no dispersion, so it binds large fragments too weakly, to the slab and to each other. A star marks what is adsorbed. Energies are electronic, with no zero-point energy unless they say so. PET-MAD ran with D3 dispersion. The slab is Ti32Si64, with its lowest 40 atoms held, in a cell of 1.82 nm² by 25 Å, with a dipole correction. Its k-mesh is 2×2 shifted for structures and 2×2 shifted for energies, which are extrapolated from a Gaussian smearing of 0.2 eV. Each energy had a search for lower electronic states. rev-vdW-DF2's also tested for a magnet, and the other methods have spin only where it found one. In a bond or a structure the slab's atoms are marked (s) and the layer's (l), and z is from the slab's highest atom under the layer alone. Atoms count as bonded within 1.22 times the sum of their covalent radii plus 0.1 Å, and hollows of different stacking aren't told apart. Wavenumbers are with the slab held still, so by the reduced mass the stretch of a bond to one of its atoms is too low, by up to about half where that atom is much the lighter. The layer is held still too, so the stretch of a heavy atom's bond to one of its light atoms can be several times too low. The layer's copies are spectators, and whatever the equation names is added to them. Every structure has that same count, which stay whole on the slab but are arranged anew, and its energy is taken against the layer alone, as its own search arranged it, which needn't be the lowest way. What is added can squeeze the spectators into the rest of a small cell, which can cost more than on a wide face at this coverage. Only a metal atom that is added, bare or in a complex, may bond to spectators, and not if one of its ligands is their like. Any other bond to one counts as another species, and so as another step. Whether such a layer would form, or last at a process's temperature, isn't tested here.", "the_layer_alone_in_rev-vdW-DF2": {"copies_by_their_bonds": {"no bond to the slab": 3}}, "known_errors": ["Against 9 binding energies of H, O and small molecules on Ru, Rh and Ir, derived from measurements, the mean absolute error was 0.33 eV (29% of the mean size) in rev-vdW-DF2, 0.49 (43%) in r²SCAN+rVV10, 0.33 (29%) in optB88-vdW and 0.29 (25%) in RPBE. In rev-vdW-DF2, all of them were too strong. RPBE's error is mostly that of NH₃ and two alkanes, which it binds too weakly or not at all. In rev-vdW-DF2, 7 differences between them of over 0.2 eV (0.61 on average) were 25% off, and 100% had the right sign. So rev-vdW-DF2 missed our pass mark (0.2 eV and 25%, with differences under 50% off and 85% right in sign). Trends between faces are barely tested. No measured case had a halogen, a precursor or a large ligand, or was on Mo or a compound.", "That check is of clean faces. Among spectators only two values were checked, water's binding among O on Ru and CO's barrier to burning among O on Rh (with 0.44 of a layer, against the measured 0.5), and the mean absolute error was 0.18 eV (20% of the mean size) in rev-vdW-DF2, 0.33 (37%) in r²SCAN+rVV10, 0.18 (21%) in optB88-vdW and 0.27 (30%) in RPBE. These are too few for a pass.", "A lower arrangement may exist. A fragment that is no step's reactant has seldom had such a start.", "Of 161 random states and tops on covered faces, a search twice as long from another seed found one lower by over 0.1 eV for 29 (18%), by 1.12 eV at most, and only a higher one for 25. It found one for 1 of the 2 that had none.", "In 14 random cases with no spin in the narrower cells, VASP's r²SCAN+rVV10 gave the saddles' heights over their two ends within 0.008 eV of this program's on average (1.0% of their mean size), and 0.04 eV at worst."], "search": "The learned potential PET-MAD relaxed 72 starts, and then 32 changes to the lowest. Another learned potential relaxed the lowest again. DFT relaxed 4 of the proposed structures.", "reaction": "I(g) → I*", "its_energy_eV": {"covered": {"rev-vdW-DF2": -2.59, "r²SCAN+rVV10": -2.54, "optB88-vdW": -2.61, "RPBE": -1.94, "range": "0.67 eV, 28% of their mean size (0.07 eV without RPBE)", "signs": "agree"}, "clean": {"rev-vdW-DF2": -2.46, "r²SCAN+rVV10": -2.45, "optB88-vdW": -2.44, "RPBE": -1.97}}, "rise_from_the_clean_face_eV": {"rev-vdW-DF2": -0.13, "r²SCAN+rVV10": -0.09, "optB88-vdW": -0.17, "RPBE": 0.03, "range": "0.20 eV, 190% of their mean size (0.08 eV without RPBE)", "signs": "too near zero to tell"}, "in_rev-vdW-DF2": {"bonded": "I to 1 Ti", "bonded_on_the_clean_face": "I to 1 Si and 1 Ti", "bonds_to_the_slab_Å": {"I1–Ti(s)": [2.99]}, "bader_charge_e": -0.46, "work_function_eV": {"the_layer_alone": 4.35, "with_it": 4.52}, "wavenumbers_cm-1": "30 33 88", "to_the_nearest_spectators_Å": ["I1–H(l) 3.21", "I1–H(l) 3.48", "I1–H(l) 3.52"], "structure_Å": "I1 0.00 0.00 1.98; Ti(s) -0.36 0.72 -0.91; H(l) 2.93 -1.08 2.73; H(l) 0.76 -3.24 3.00; H(l) -0.92 3.30 2.79"}, "notes": ["Some of the clean face's values are from a cell of another width."], "run_times": ["a search for a fragment's layers with the learned potential PET-MAD (192 atoms): 5,663 s on 16 vCPUs (AMD EPYC).", "anneals by molecular dynamics, and relaxations with a learned potential, and not DFT (132 atoms): 143 s on one shared H100.", "relaxations with a learned potential, and not DFT, 2 runs (132 to 133 atoms): 1 to 3 s each on one shared H100.", "rev-vdW-DF2 relaxation of a slab in our DFT code, 8 runs (132 to 133 atoms): 191 to 774 s each on 16 vCPUs (AMD EPYC, Intel Xeon).", "rev-vdW-DF2 single point on a slab in our DFT code, with a search for lower electronic states, 4 runs (132 to 133 atoms): 32 to 734 s each on 16 vCPUs (AMD EPYC, Intel Xeon).", "a search for a fragment's poses with the learned potential PET-MAD (97 atoms): 75 s on 16 vCPUs (Intel Xeon).", "a search for a fragment's poses among spectators with the learned potential PET-MAD (133 atoms): 476 s on 16 vCPUs (AMD EPYC).", "r²SCAN+rVV10 single point on a slab in our DFT code, with a search for lower electronic states, 2 runs (132 to 133 atoms): 100 to 161 s each on 16 vCPUs (AMD EPYC).", "optB88-vdW single point on a slab in our DFT code, with a search for lower electronic states, 2 runs (132 to 133 atoms): 43 to 52 s each on 16 vCPUs (AMD EPYC).", "RPBE single point on a slab in our DFT code, with a search for lower electronic states, 2 runs (132 to 133 atoms): 43 to 50 s each on 16 vCPUs (AMD EPYC, Intel Xeon).", "rev-vdW-DF2 force constants of an adsorbate by finite differences in our DFT code (133 atoms): 109 s on 16 vCPUs (AMD EPYC)."]}